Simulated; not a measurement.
{"property": "binding of a point defect to a dislocation", "host": "GaP", "host_structure": "zinc-blende", "dislocation": "Lomer edge dislocation", "burgers_vector": "1/2⟨110⟩, 3.86 Å long", "line": "⟨110⟩", "glide_plane": "{001}", "core": "P core", "form": "5/7 ring (rings as seen along the line)", "defect": "Ga vacancy", "series": ["Substitutes for Ga, and its vacancy, at the Lomer edge dislocation (P core) in GaP, by defect", "Ga vacancy at the dislocations of GaP, by dislocation"], "definition": "The defect's energy in the perfect crystal less that at its best place found at the core, each over the same cell without it, so that a positive value means attraction. The defect is defined by the atoms added and removed, and may take any shape. The main value has the Fermi level at the middle of each method's own gap, and on each side the charge that HSE06 makes stable there, among those found. The cores' own bands keep their filling.", "cell": "A periodic cell of 560 atoms, 15.4 Å long along the line, has two straight dislocations of opposite sign. Each lies 19 Å from the nearest other, and the cell was strained to cancel its mean stress, except along the line. The two cores are chemically unlike, and can carry opposite charges, which shifts each one's electrostatic potential. One dislocation takes the defect.", "method": "Plane-wave PAW DFT in our DFT code, at 0 K, with no vibrations or spin–orbit coupling. Every run has a cutoff of 330 eV (the middle of its fade, and below the program's default for many elements) and Gaussian smearing of 0.01 eV. r²SCAN relaxed the structures, at its own lattice. The values in HSE06 and a dielectric-dependent r²SCAN hybrid (10.7% exact exchange, which is 1/ε∞ in r²SCAN) are single points on those. Each supercell's energy follows our DFT code's search for lower electronic states, magnetic ones included. The reference is a perfect supercell of 576 atoms with the same length along the line. Forces are under 0.02 eV/Å, at the k-point (¼, ¼, ¼). Charged cells have Kumagai and Oba's correction, with r²SCAN's static permittivity (a mean of 11.4), and the two cells are aligned by the potential at the atoms farthest from the cores. A charge counts only where our own test finds its carriers bound to the defect, and not spread through the cell or along a core. A carrier that only a hybrid's own relaxation would trap is missed.", "search": "At the core the learned potential PET-MAD made 56 relaxations, from unlike sites and from random leaps. At each charge of the main search another learned potential relaxed 36 starts. In 128 more in all, a neighbour had filled the vacancy. DFT relaxed 33 structures: the lowest of those and some sites picked for their strain or bonding, and at other charges its own lowest and some with a bond opened. The perfect crystal was searched likewise, with 22 in DFT.", "known_errors": "This kind of calculation missed its small check against measurements. In Si, r²SCAN binds neutral O 44% and neutral B 90% more strongly than measured, and neutral Au 53% more weakly, though measurements average over sites. A weaker check of sites, mostly against images of nitride alloys, passed with 9 of 10: in eight cases in GaN, AlN and diamond (four from one experiment) r²SCAN puts the solute on the observed side of the core, as its size alone would, and in GaN it picks the dislocation that gathers more Al, but not the one that gathers more Mg. Binding energies in other hosts, and the charge levels, are unchecked. In 15 repeats, a cell with 1.8 times the atoms changed r²SCAN's binding by 0.025 eV (3%) on average, and by up to 0.08 eV (20%) for a charged dopant in GaAs. In 5, a longer line changed it by 0.016 eV (1%) on average. In 29 random cases, two searches from different seeds, one twice as wide and neither with exchanges of atoms, gave main values within 0.05 eV in 25. For a vacancy and an interstitial in SiC they differed by 0.6 and 0.7 eV (19 and 66%). In 6 cases the energy at some charge differed by over 0.1 eV, so the other charges and the levels are less sure. On 67 bindings in 14 semiconductors, r²SCAN in VASP differed by 0.024 eV (2%) on average, and at most by 0.18 eV (43%), for Cu in InP. That leaves out five in which VASP ended in another spin state, and those in which it gave no value. In 58 tests of r²SCAN, PBEsol and RPBE on small cells, these settings gave forces within 0.5% of those at 600 eV with the default cores.", "doubts": ["A charged defect's binding here includes the electrostatic potential of a charged line, which depends on the distance to the other core, and in a real crystal on its screening.", "Some of these results are doubtful; see the notes after them."], "charge": {"at_the_core": -1, "in_the_perfect_crystal": -2}, "binding_energy_eV": {"r²SCAN": 2.18, "HSE06": 2.48, "dielectric-dependent r²SCAN hybrid": 2.29}, "agreement": "All find attraction. They span 0.30 eV, or 13% of their mean size.", "by_charge": {"+3": {"r²SCAN at the core": "leaves holes in a band", "r²SCAN in the perfect crystal": "1 P + 3 Ga at 2.30–2.83 Å from the defect's middle, 0.0 μB"}, "+2": {"r²SCAN at the core": "not calculated", "r²SCAN in the perfect crystal": "1 P + 3 Ga at 2.32–2.56 Å from the defect's middle, 1.0 μB"}, "+1": {"r²SCAN at the core": "2 P + 1 Ga at 2.05–2.59 Å from the defect's middle, 0.0 μB, but not stable while the clean core is neutral, so the core itself may hold these carriers", "r²SCAN in the perfect crystal": "2 Ga + 1 P at 1.96–2.37 Å from the defect's middle, 0.0 μB"}, "0": {"r²SCAN at the core": "3 Ga + 1 P at 1.26–2.36 Å from the defect's middle, 1.0 μB, but not stable while the clean core is neutral, so the core itself may hold these carriers", "r²SCAN in the perfect crystal": "3 Ga + 1 P at 1.92–2.35 Å from the defect's middle, 1.0 μB"}, "−1": {"r²SCAN at the core": "4 P at 1.65–2.30 Å from the defect's middle, 0.0 μB", "r²SCAN in the perfect crystal": "4 P at 2.20–2.24 Å from the defect's middle, 0.0 μB", "binding_eV": {"r²SCAN": 2.52, "HSE06": 2.87}}, "−2": {"r²SCAN at the core": "4 P at 1.76–2.24 Å from the defect's middle, 1.0 μB", "r²SCAN in the perfect crystal": "4 P at 2.15–2.33 Å from the defect's middle, 1.0 μB", "binding_eV": {"r²SCAN": 1.97}}, "−3": {"r²SCAN at the core": "4 P at 2.25–2.63 Å from the defect's middle, 0.0 μB", "r²SCAN in the perfect crystal": "4 P at 2.14–2.15 Å from the defect's middle, 0.0 μB", "binding_eV": {"r²SCAN": 2.21, "HSE06": 2.22}}}, "charge_levels": {"about": "Transitions between the charges that count, in eV above the perfect crystal's valence edge, so with no shallow, hydrogen-like ones. HSE06 has only the charges that r²SCAN makes stable, or nearly so, in or near its gap, at the core or in the crystal. The core's are given only within the window in which the clean core stays neutral, as judged by the clean array's bands and by opening a bond to trap two carriers.", "r²SCAN": {"crystal's_gap": 1.85, "in_the_perfect_crystal": {"+3/+1": 0.11, "+1/−2": 0.65, "−2/−3": 0.9}, "window": [0.34, 1.14], "at_the_core": {"−1/−3": 0.9}, "binding_eV_with_the_Fermi_level_at_the_window's_ends": [1.82, 2.21]}, "HSE06": {"crystal's_gap": 2.23, "in_the_perfect_crystal": {"+3/+1": 0.37, "+1/−2": 1.01, "−2/−3": 1.12}, "window": [0.37, 1.59], "at_the_core": {"−1/−3": 1.25}, "binding_eV_with_the_Fermi_level_at_the_window's_ends": [1.29, 2.22]}}, "by_place": {"about": "r²SCAN's binding at each unlike place that it relaxed, with the charge −3 there and in the perfect crystal. It leaves out 1 where the defect didn't hold that charge or the other dislocation changed, which may be lower. A vacancy that hopped has no volume here.", "columns": ["x from the core's middle (Å)", "y", "the clean site's volume (% over the crystal's)", "nearest atoms", "binding (eV)"], "rows": [[0.0, -3.5, 18.0, "4 P at 2.25–2.63 Å from the defect's middle", 2.21], [2.6, -0.8, 7.6, "4 P at 2.13–2.58 Å from the defect's middle", 2.12], [-1.6, 2.3, -6.3, "4 P at 1.82–2.17 Å from the defect's middle", 1.45], [-1.6, 2.3, null, "4 P at 1.83–2.17 Å from the defect's middle", 1.45], [9.4, 7.3, 0.0, "4 P at 2.04–2.22 Å from the defect's middle", 0.18, "between the dislocations"]]}, "structures_in_r²SCAN": {"about": "Of the main states. Atoms are given in Å from the middle of the defect, with z along the line, and at the core y normal to {001}. The crystal's nearest neighbours are 2.36 Å apart.", "clean_core": {"period_ang": 3.86, "in_7.71_ang_of_line": {"rings_of_3_4_5_or_7_atoms": {"5": 4, "7": 4}, "atoms_without_their_four_usual_neighbours": {"P bonded to 3 Ga and 1 P": 4}}, "shortest_and_longest_bonds_ang": {"Ga–P": [2.26, 2.55], "P–P": [2.24, 2.24]}, "least_and_greatest_bond_angle_deg": [94, 128]}, "at_the_core": {"ang_from_the_core's_middle": 2.8, "side": "the extra half-plane's (compressed)", "clean_site's_Voronoi_volume_percent_over_the_crystal's": -6.3, "clean_site's_neighbours": {"P": 4}, "electron's_potential_energy_at_the_clean_site_over_the_far_atoms'_eV": -0.27, "nearest_atoms": "4 P at 1.65–2.30 Å from the defect's middle", "ang_off_its_site": 0.01, "host_atoms_that_moved_over_0.3_bonds": 0, "moment_added_to_the_cell_muB": 0.0, "charge_correction_eV": 0.06, "atoms": ["P 0.97 1.33 0.00", "P -1.35 1.26 0.00", "P 0.46 -1.24 -1.88", "P 0.46 -1.24 1.88", "Ga 2.94 -0.07 0.00", "Ga -3.07 -0.48 0.00", "P 2.66 -1.33 -1.96", "P 2.66 -1.33 1.96", "Ga 1.51 2.69 1.85", "Ga 1.51 2.69 -1.85", "Ga -1.96 2.52 -1.91", "Ga -1.96 2.52 1.91", "Ga -0.81 -3.16 -1.96", "Ga -0.81 -3.16 1.96", "Ga -0.01 -0.09 3.84", "Ga -0.01 -0.09 -3.84", "P -2.95 -1.82 -1.95", "P -2.95 -1.82 1.95"]}, "in_the_perfect_crystal": {"nearest_atoms": "4 P at 2.15–2.33 Å from the defect's middle", "ang_off_its_site": 0.0, "host_atoms_that_moved_over_0.3_bonds": 0, "moment_added_to_the_cell_muB": 1.0, "charge_correction_eV": 0.26, "atoms": ["P 0.02 2.15 -0.04", "P -2.02 -0.74 -0.04", "P 1.04 -0.73 1.75", "P 1.09 -0.77 -1.91", "Ga -1.05 3.08 1.81", "Ga -3.26 -0.04 1.81", "Ga 0.06 -0.04 3.74", "Ga 3.23 -0.04 1.95", "Ga 1.11 -3.04 1.95", "Ga 2.12 3.13 0.00", "Ga -3.30 -0.04 -1.84", "Ga -2.25 -3.04 0.00", "Ga -1.06 3.13 -1.84", "Ga 1.08 -3.11 -1.89", "Ga 3.30 0.02 -1.89", "Ga -0.02 0.01 -3.82"]}}, "notes_on_the_results": {"doubts": ["So whatever happens over about 5 Å from a core may owe more to the cell than to a lone dislocation."]}, "run_times": ["r²SCAN relaxation of the host alone in the dipole's cell, with a search for lower electronic states, in our DFT code (560 atoms): 37 s on one H200.", "a search of a defect's sites and shapes, with the learned potential PET-MAD, 2 runs (560 to 576 atoms): 156 to 208 s each on 16 vCPUs (AMD EPYC).", "r²SCAN relaxation of the defect in the dipole's cell, with a search for lower electronic states, in our DFT code, 33 runs (559 atoms): 40 to 307 s each on one H100.", "relaxations with a learned potential, and not DFT, 22 runs (559 to 575 atoms): 3 to 15 s each on one shared H100.", "HSE06 single point of the defect in the dipole's cell, with a search for lower electronic states, in our DFT code, 3 runs (559 atoms): 80 to 88 s each on one H100.", "HSE06 single point of the host alone in the dipole's cell, with a search for lower electronic states, in our DFT code (560 atoms): 84 s on one H200.", "r²SCAN relaxation of carriers that the clean core traps, in the dipole's cell, with a search for lower electronic states, in our DFT code, 2 runs (560 atoms): 68 to 69 s each on one H200.", "dielectric-dependent r²SCAN hybrid single point of the defect in the dipole's cell, with a search for lower electronic states, in our DFT code (559 atoms): 108 s on one H100.", "dielectric-dependent r²SCAN hybrid single point of the host alone in the dipole's cell, with a search for lower electronic states, in our DFT code (560 atoms): 104 s on one H200.", "r²SCAN relaxation of the host alone in the perfect supercell, with a search for lower electronic states, in our DFT code (576 atoms): 35 s on one H200.", "r²SCAN relaxation of the defect in the perfect supercell, with a search for lower electronic states, in our DFT code, 22 runs (575 atoms): 43 to 297 s each on one H100.", "HSE06 single point of the defect in the perfect supercell, with a search for lower electronic states, in our DFT code, 5 runs (575 atoms): 87 to 127 s each on one H100.", "HSE06 single point of the host alone in the perfect supercell, with a search for lower electronic states, in our DFT code (576 atoms): 79 s on one H200.", "dielectric-dependent r²SCAN hybrid single point of the defect in the perfect supercell, with a search for lower electronic states, in our DFT code (575 atoms): 131 s on one H100.", "dielectric-dependent r²SCAN hybrid single point of the host alone in the perfect supercell, with a search for lower electronic states, in our DFT code (576 atoms): 112 s on one H200."]}